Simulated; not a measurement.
{"formula": "ZrRh", "space_group": "Cmcm", "property": "plasma frequency and Fermi velocity", "method": {"name": "r²SCAN", "program": "The DFT code and BoltzTraP2 26.3.1", "known_error": "In our tests on 28 metals, its plasma frequencies missed the measured ones by 13% in the median and were mostly too high, most of all in the magnets Fe and FeSn, at 1.7 and 2.6 times the measured."}, "notes": ["BoltzTraP2 interpolated the bands from 2032 irreducible k-points. The sums over the Fermi surface are at 300 K, without spin–orbit coupling. The plasma frequency is Drude's, unscreened. All electrons are taken to have one mean free path λ, which isn't calculated. Correlations that make electrons heavier are left out."], "caution": "The crystal's structure or ground state is in some doubt; see the notes after the results.", "values": {"plasma_frequency_eV": 4.41, "rms_fermi_velocity_1e5_m_per_s": 4.37, "resistivity_times_mean_free_path_1e-16_ohm_m2": 11.7, "lowest_plasma_frequency_eV": 3.41, "highest_plasma_frequency_eV": 5.08, "resistivity_times_mean_free_path_along_best_axis_1e-16_ohm_m2": 8.99, "resistivity_times_mean_free_path_along_worst_axis_1e-16_ohm_m2": 18.5}, "structure": {"cell": {"a": 3.218, "b": 10.055, "c": 4.453}, "sites": [["Zr", "4c", 0, 0.1403, 0.25], ["Rh", "4c", 0, 0.4067, 0.25]], "relaxed_in": "r²SCAN", "starting_structure": "a calculated one from the Alexandria database"}, "ground_state": {"method": "r²SCAN", "program": "dft", "energy_above_hull_meV_per_atom": 20, "magnetic_order": "none"}, "notes_on_the_results": {"notes": ["The plasma frequency is 5.08 eV along c, 4.57 along a and 3.41 along b, with a root mean square of 4.41. On their own k-mesh, these sums have 0.70 states per eV and atom at the Fermi level.", "The resistivity times λ is 8.99 × 10⁻¹⁶ Ω m² along c, 11.0 along a and 18.5 along b, with a harmonic mean of 11.7.", "The remaining notes are on the crystal's structure and ground state.", "The crystal's relaxation began in space group P2_1/m with 4 atoms in the primitive cell, and ended within 0.03 Å of the higher symmetry of space group Cmcm.", "The crystal lies 20 meV per atom above another structure of this formula, one from the Materials Project in space group Pnma."]}, "run_times": {"this_property": ["r²SCAN single point with band energies, 3 runs (4 atoms, 576 k-points): from 19 s (bands at 288 k-points) to 30 s (bands at 320 k-points) on 4 vCPUs (Intel Xeon), summing to 73 s.", "r²SCAN single point with band energies, 2 runs (4 atoms, 576 k-points): 5 s (bands at 781 k-points) and 6 s (bands at 2,032 k-points) on 16 vCPUs (AMD EPYC).", "BoltzTraP2, band interpolation and Boltzmann transport, 3 runs (4 atoms, 5 bands): from 4 s (288 irreducible k-points) to 18 s (2,032 irreducible k-points) on 4 vCPUs (AMD EPYC), summing to 27 s.", "Together these used 9.6 vCPU-minutes."]}}